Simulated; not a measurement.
{"formula": "ThCu2Si2", "space_group": "I4/mmm", "property": "phonon-limited electrical resistivity", "method": {"name": "Harmonic phonons and their coupling to the electrons by linear response in PBEsol, with spin–orbit coupling, and then the Boltzmann equation, whose result our own script scales to the converged plasma energy", "program": "dft", "known_error": "In our tests on 16 heavy metals it gave 0.6 to 1.3 times the measured resistivities, and typically 0.85 times."}, "notes": ["The mesh of phonons stands for a supercell 12 Å wide. The electrons' smearing of 0.4 eV, with which the phonons were calculated, can hide a weak charge-density wave. For the sums over the Fermi surface, the phonons and their coupling were interpolated onto a much denser mesh.", "The resistivity that is given without an axis is the inverse of the conductivity's mean over directions, the mean free path is a mean too, and the plasma energy a root mean square.", "In our tests on 19 superconductors, which were without spin–orbit coupling, λ in PBEsol missed the value inferred from experiment by a factor of 1.4 on average.", "It's in PBEsol since we don't run r²SCAN's linear response with spin–orbit coupling."], "caution": "Some of these results are doubtful; see the notes after them.", "structure": {"cell": {"a": 4.118, "c": 9.747}, "sites": [["Th", "2a", 0, 0, 0], ["Cu", "4d", 0, 0.5, 0.25], ["Si", "4e", 0, 0, 0.3773]], "relaxed_in": "r²SCAN", "starting_structure": "a calculated one from the Materials Project"}, "values": {"resistivity_300K_microohm_cm": 22, "resistivity_by_axis_300K_microohm_cm": {"a": 20, "c": 30}, "resistivity_rise_300K_percent_per_K": 0.37, "resistivity_77K_microohm_cm": 3.6, "resistivity_of_8nm_wire_along_best_of_three_axes_300K_microohm_cm": 42, "current_weighted_mean_free_path_300K_nm": 11, "drude_lifetime_300K_fs": 17, "electronic_thermal_conductivity_by_wiedemann_franz_300K_W_per_m_K": 33, "plasma_energy_eV": 3.6, "plasma_energy_by_axis_eV": {"a": 3.9, "c": 3.0}, "root_mean_square_fermi_speed_1e6_m_per_s": 0.55, "states_of_both_spins_at_fermi_level_per_eV_per_atom": 0.27, "electron_phonon_coupling_lambda": 0.25, "transport_electron_phonon_coupling": 0.26, "phonon_energy_below_which_half_of_the_transport_coupling_lies_meV": 13, "phonon_energy_below_which_half_of_the_resistivity_at_77K_lies_meV": 12}, "ground_state": {"method": "r²SCAN", "program": "dft", "energy_above_hull_meV_per_atom": 0, "magnetic_order": "none"}, "notes_on_the_results": {"notes": ["The values aren't for the structure given, but for the one to which it relaxes again in PBEsol without spin–orbit coupling, where its volume is 2.2% smaller.", "In μΩ cm, the resistivity is 1207 times the transport coupling, λ_tr, over the square of the plasma energy in eV, times 0.94 for how fully 300 K excites the phonons, and times 0.99 for the rest: the current favours the states that scatter least, and the bands change within kT of the Fermi level. The rise with temperature and the value at 77 K are by Ziman's formula, which at 77 K lay 10 to 80% above the full Boltzmann equation in our tests.", "The wire is a square one along a, the best of three directions at right angles, whose walls scatter every electron diffusely. Wires in other directions may differ: in our two tests on cubic metals, they gave up to 7% more in NiAl, and about twice as much in ReO₃.", "The mean free path isn't scaled to the converged plasma energy, and its convergence with the mesh for the Fermi surface wasn't checked. With an eighth of the points on the mesh for the Fermi surface, the resistivity comes out 2% lower, and changes by up to 2% along single directions, and the wire's differs by 1%. The full mesh's density of states is within 3% of the converged one. The phonons' own mesh wasn't refined. At q = (0.5, 0, 0.5) in the reciprocal axes of the cell that is given, where a distortion would double the primitive cell, the phonons are merely interpolated, so an instability there could be missed.", "The remaining notes are on the crystal's structure and ground state.", "Learned potentials relaxed some other structures of this formula and put them higher, and DFT didn't calculate them, so one may still be lower."]}, "run_times": {"this_property": ["PBEsol single point, 2 runs (5 atoms): 6 s (128 k-points) and 9 s (1,125 k-points) on 4 vCPUs (Intel Xeon).", "PBEsol relaxation (5 atoms, 512 k-points, 6 steps): 10 s on 4 vCPUs (Intel Xeon).", "PBEsol+SOC DFPT electron–phonon coupling with its ground state, Boltzmann resistivity and Eliashberg equations (5 atoms, 432 k-points, 16-point q-mesh, 16,000-point fine k- and q-mesh): 90 min on 60 vCPUs (AMD EPYC).", "Together these used 90 vCPU-hours."]}}